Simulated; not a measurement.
{"formula": "Fe2AsTe3", "space_group": "Pm", "property": "magnetocrystalline anisotropy and orbital moments", "method": {"name": "r²SCAN with spin–orbit coupling, in the projected form, by second variation, summed by tetrahedra", "program": "dft", "known_error": "On 20 ferromagnetic metals in our tests, given their measured structures and orders, it had the measured easy direction for 16 and the anisotropy constant within a factor of two for 10, but another order can reverse its sign. r²SCAN has no unique form for spins that can tilt. On 60 random magnets with small cells, in the DFT code but with smearing, older PAW data and coarser k-meshes, the spin–orbit part in its multicollinear form, which we trust less, differed from the projected form's by a median of 21%, and had the other sign for 6. In the projected form, second variation came within 10% of self-consistent runs for 56 of the 58 of those that had both."}, "notes": ["The anisotropy is for 0 K, and includes the dipolar energy. We haven't tested the orbital moments against measurements.", "An element's sites are numbered as they come in the structure.", "The remaining notes are on the crystal's structure and ground state.", "r²SCAN can give a metal moments that are too large, or that the real one lacks, and can choose the wrong order."], "structure": {"cell": {"a": 5.206, "b": 3.783, "c": 6.19, "beta": 90.5}, "sites": [["Fe", "1a", 0, 0, 0], ["Fe", "1b", 0.4781, 0.5, 0.4842], ["As", "1a", 0.2081, 0, 0.3459], ["Te", "1a", 0.7947, 0, 0.6218], ["Te", "1b", 0.2741, 0.5, 0.8567], ["Te", "1b", 0.7192, 0.5, 0.1302]], "relaxed_in": "r²SCAN", "starting_structure": "a calculated one from the Open Quantum Materials Database"}, "values": {"anisotropy_constant_MJ_per_m3": 0.61, "anisotropy_energy_meV_per_magnetic_atom": 0.46, "easy_axis": "[1 0 0.27]", "hard_axis": "[−0.38 0 1]", "direction_is_clear_of_the_k_point_error": true, "spin_magnetisation_T": 0.1, "orbital_moments_μB": {"spins along [1 0 0.27]": {"Fe1": 0.043, "Fe2": 0.067, "Te1": 0.004, "Te2": 0.005, "Te3": 0.005}, "spins along b": {"Fe1": 0.031, "Fe2": 0.062, "Te1": 0.003, "Te2": 0.001, "Te3": 0.001}}}, "ground_state": {"method": "r²SCAN", "program": "dft", "energy_above_hull_meV_per_atom": 67, "magnetic_order": "ferrimagnetic"}, "notes_on_the_results": {"notes": ["Spin–orbit coupling is added to the collinear state by second variation. In r²SCAN the spin moments within atomic spheres are Fe1 −0.40, Fe2 1.68, As −0.06 μB. The magnetic atoms are taken to be those of Fe2.", "The easiest direction is [1 0 0.27]. Spins along b cost 0.46 meV per magnetic atom more, and along [−0.38 0 1], the hardest, 0.55. The barrier between the first two is K = 0.61 MJ/m³, to within about 0.04 from the k-points and how they are summed.", "In meV per magnetic atom, the energy along b less that along [1 0 0.27] is made of +0.48 from spin–orbit coupling in second variation with smearing, −0.01 from removing the smearing and −0.01 from the dipolar fields between the atoms (without a sample's shape). Half the change in each element's spin–orbit energy is Fe +0.09, As +0.04, Te +0.33. That splits what two elements cause together equally between them, and would add up to the first part if second order were exact.", "Orbital moments are means over a site's atoms, projected on orthogonalised (Löwdin) atomic orbitals, in second variation, and positive where parallel to the atom's spin.", "The anisotropy field 2|K|/M would be 14.9 T and the hardness 8.48, but no field, magnetic hardness or energy product is given as a value where μ₀M is under 0.2 T.", "The dipolar part is summed over the spin density of the run without spin–orbit coupling. It leaves out each atom's field on itself, taking an atom to be all the points that lie nearest to it.", "In its projected form, r²SCAN sees the spin density only along the direction that is being tested, so a tilt of the spins away from that direction has no exchange field.", "The finest k-mesh has 8,100 points. The directions' energies are summed on it by tetrahedra, which have no smearing but converge more slowly with the k-mesh. The density, the spin and orbital moments and the elements' shares have a Gaussian smearing of 0.1 eV. The PAW data and the cutoff, of 561 eV, are the defaults of the DFT code."]}, "run_times": {"this_property": ["r²SCAN single point (6 atoms, 300 k-points, spin-polarised): 42 s on 4 vCPUs (Intel Xeon).", "NumPy and SciPy, dipolar sum over the spin density: 3 s on 4 vCPUs (Intel Xeon).", "r²SCAN single point with force-theorem magnetic anisotropy, continued from the converged state, 2 runs (6 atoms, 300 k-points, spin-polarised): 5.8 min (2,400-point k-mesh for the non-self-consistent bands) and 16 min (8,100-point k-mesh for the non-self-consistent bands) on 4 vCPUs (Intel Xeon).", "Together these used 91 vCPU-minutes."]}}